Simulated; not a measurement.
{"formula": "Ba2ZrS4", "space_group": "I4/mmm", "property": "relaxed structure and ground state", "method": {"name": "B3LYP", "program": "dft", "in_general": "The crystal is relaxed with density functional theory in a plane-wave PAW code, using B3LYP, a hybrid functional that was fitted to molecules, with a fifth of exact exchange, with spin. DFT starts from a learned potential's guess (PET-MAD or PET-OMat) where that lies near the starting structure, and from the starting structure too where the guess goes far. A few collinear magnetic orders are tried wherever a moment survives, and the relaxation keeps the starting symmetry unless such an order lowers it. All this is at 0 K, for perfectly ordered crystals, without zero-point energy, spin–orbit coupling, a Hubbard U or long-range dispersion forces. Here r²SCAN relaxes each crystal first and searches its magnetic orders. B3LYP then relaxes it again on a coarser k-mesh, and its energy is corrected to the usual mesh by the change that r²SCAN shows between the two. In HSE06, where we tested it, that leaves an error of about 2 meV per atom in an insulator, and up to 20 in a metal. Where both functionals give a crystal no moments and a gap of over 0.15 eV, and r²SCAN shows that the coarser mesh displaces its structure, that is corrected in the same way."}, "values": {"volume_Å3_per_atom": 28.97, "density_g_per_cm3": 4.05, "formation_energy_eV_per_atom": -2.21, "band_gap_eV": 1.89, "least_direct_gap_eV": 2.09, "magnetic_order": "none"}, "structure": {"cell": {"a": 5.039, "c": 15.977}, "sites": [["Ba", "4e", 0, 0, 0.3574], ["Zr", "2a", 0, 0, 0], ["S", "4c", 0, 0.5, 0], ["S", "4e", 0, 0, 0.1626]], "relaxed_in": "B3LYP", "starting_structure": "a calculated one from the Materials Project", "before_relaxation": {"space_group": "I4/mmm", "cell": {"a": 4.989, "c": 15.881}, "sites": [["Ba", "4e", 0, 0, 0.3582], ["Zr", "2a", 0, 0, 0], ["S", "4c", 0, 0.5, 0], ["S", "4e", 0, 0, 0.1627]]}}, "notes_on_the_results": {"notes": ["Relaxed Ba₂ZrS₄: space group I4/mmm, 7 atoms in the primitive cell, 28.97 Å³ per atom, 4.05 g/cm³", "Neighbours: Ba has 9 S (1 at 3.11, 4 at 3.40 and 4 at 3.58 Å). Zr has 6 S (4 at 2.52 and 2 at 2.60 Å) [ZrS₆ octahedron]. S1 has 2 Zr at 2.52 Å (180° apart) and 4 Ba at 3.40 Å. S2 has 1 Zr at 2.60 Å and 5 Ba (1 at 3.11 and 4 at 3.58 Å).", "Formation energy: −2.210 eV per atom, from bcc Ba (space group Im-3m), hcp Zr (space group P6_3/mmc) and orthorhombic S₈ (space group Fddd).", "Magnetism: no moments.", "r²SCAN had relaxed the crystal to 28.05 Å³ per atom.", "Band gap (B3LYP): 1.89 eV, indirect, from the zone-boundary point k = (0.5, 0.5, 0) to Γ. The least direct gap is 2.09 eV, at Γ. On this structure r²SCAN's gap is 0.98 eV, and its least direct gap is 1.18 eV. Here k is in the reciprocal axes of the conventional cell."]}, "run_times": {"this_calculation": ["r²SCAN single point, 5 runs (7 atoms): from 5 s (75 k-points, spin-polarised) to 6 s (75 k-points) on 4 vCPUs, summing to 28 s.", "r²SCAN relaxation (7 atoms, 100 k-points, 5 steps): 7 s on 4 vCPUs (AMD EPYC).", "B3LYP relaxation (7 atoms, 75 k-points, 5 steps): 53 s on 16 vCPUs (AMD EPYC).", "r²SCAN single point with band energies, 2 runs (7 atoms, 147 k-points): 5 s (bands at 7 k-points) and 14 s (bands at 65 k-points) on 4 vCPUs.", "B3LYP single point (7 atoms, 72 k-points): 8 s on 16 vCPUs (AMD EPYC).", "Together these used 20 vCPU-minutes."]}}